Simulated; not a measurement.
{"material": "amorphous SiO₂/largely crystalline HfO₂ with an oxide layer of 75% Li and 25% Ca", "family": "dipole layers between amorphous silica and largely crystalline hafnia", "design": {"dopant": "Li", "codopant": "Ca", "share": 25}, "added_cations_1e14_per_cm2": {"Ca": 1.81, "Li": 5.44}, "method": "Learned potentials made this structure. NEP89 quenched the two films, and PET-MAD relaxed them, and then, with every mass set to 25 u, melted the middle of the stack at 5000 K, held it at 3200 K for 4.5 ps, cooled it to 1400 K in 9 ps and then to 100 K, and relaxed it. r²SCAN at 500 eV (PAW, Γ point, dipole correction) then relaxed it for up to 12 steps, towards 0.12 eV/Å. Atoms tagged 0 stayed where the potentials put them, and those tagged 2 moved as one body. The undoped stacks' and crystalline oxides' values were calculated beforehand in the DFT code, with the same PAW files. A threshold shift is the vacuum step of a blank, which is the same stack with a layer of HfO₂, less this stack's.", "check_against_measurements": "This method missed its check: for six elements, differences between mean shifts were 0.32 V off, where 0.25 was allowed and predicting no change gives 0.44. That supports a large change's direction, and not its size. The other quantities are unchecked. No measured shift was compared for Ca. No measured shift was compared for Li.", "limits": "There is no silicon channel, gate metal or fixed charge, and the layer was put at the interface by hand. The potentials have no explicit long-range electrostatics. PET-MAD's energies favour large dipoles more than r²SCAN's do, so it probably exaggerates differences between layers. The slab's free faces can set its gap. The melt's height is fixed by an assumed volume for each oxide, which the added thickness mostly repeats.", "note": "This is one small glass. Its step scatters from glass to glass by 0.6 to 1.2 V, depending on the layer, so only the mean of many is a prediction. A state's shares are as the DFT code divides it among the atoms, and another division would give other shares.", "zero_of_the_shifts": "The blank only adds HfO₂ to HfO₂, which should shift nothing, yet its vacuum step lies 0.26 ± 0.05 V from that of the stack with no layer, for an unknown cause. So the zero of these shifts is unsure by about that much, and those from the blank were mostly more negative than the measured ones.", "threshold_shift_of_all_cells_V": {"mean": -0.872, "standard_error": 0.086, "cells": 127, "mean_from_the_stack_with_no_layer": -0.613}, "r2SCAN": {"vacuum_step_hafnia_less_silica_eV": -1.165, "slab_gap_eV": 4.554, "highest_filled_state_shares": {"Si": 0.0, "O": 0.95, "Hf": 0.04, "Li": 0.0, "Ca": 0.0}, "lowest_empty_state_shares": {"Si": 0.0, "O": 0.4, "Hf": 0.6, "Li": 0.0, "Ca": 0.0}, "threshold_shift_V": -0.768, "largest_force_left_eV_per_angstrom": 0.228, "dopants": {"Ca": {"effective_coordination_number": 4.87, "oxygen_bond_angstrom": 2.374, "share_of_its_oxygens_on_Si": 0.4, "share_of_its_oxygens_on_Hf": 0.8}, "Li": {"effective_coordination_number": 2.91, "oxygen_bond_angstrom": 1.933, "share_of_its_oxygens_on_Si": 0.73, "share_of_its_oxygens_on_Hf": 0.45}}, "Si_O_Si_bridges": 41, "oxygens_on_one_Si": 14, "O_O_bonds": 0}, "structure_from_the_learned_potentials": {"cell_angstrom": [10.5, 10.5, 28.0], "elements": "Si O O O O Si Si O O O Si O Si O O Si Si O Si Si O O O O O O O Si O O Si O O O O O O O Si O Si Si O O Si O Si O O O O Si O O O O Si O O O Si O O Si O O Si O O Si Si Si O Hf Hf O O O O O O O O Hf O Hf O O O O O Hf O Hf O Hf O O O O O Hf Hf O O Hf Hf O O O O O Hf Hf O O O O Hf Hf O O O O Hf Hf O O O O Hf Hf O O Hf Hf O Hf Hf O O O Hf O Li O O O Li Li Ca O Li Li O Ca Li", "tags": "0000010110110111001010101011001011000011011001010110110111100001101001002212221211111122212121211221211122121112221111221221121112222221122122111111111111111", "positions_angstrom": [[2.89, 8.423, 5.997], [7.888, 6.806, 6.345], [8.286, 2.009, 7.323], [9.665, 8.575, 5.849], [4.387, 8.602, 5.422], [0.832, 4.789, 11.796], [6.776, 9.222, 8.878], [4.214, 3.743, 9.839], [10.035, 3.985, 16.699], [8.072, 8.752, 8.014], [8.596, 9.781, 12.226], [10.063, 7.309, 10.38], [1.938, 3.24, 7.064], [7.046, 0.118, 9.61], [0.427, 4.184, 13.212], [9.234, 5.937, 10.082], [1.843, 8.073, 8.538], [3.144, 2.26, 6.584], [6.944, 7.328, 11.296], [1.388, 6.0, 6.539], [5.849, 2.072, 10.79], [4.971, 0.527, 5.832], [0.664, 8.722, 12.505], [1.742, 9.541, 5.64], [10.115, 4.732, 10.718], [8.966, 5.626, 8.533], [7.781, 6.036, 10.796], [0.496, 1.54, 15.596], [0.643, 9.047, 7.997], [0.4, 2.81, 6.76], [9.89, 1.292, 10.425], [2.182, 4.626, 6.301], [4.053, 8.452, 16.553], [1.392, 6.305, 11.941], [7.006, 9.18, 5.587], [5.868, 2.868, 6.276], [1.496, 6.551, 8.07], [10.315, 5.756, 6.241], [0.875, 7.7, 11.291], [6.341, 8.126, 9.998], [8.16, 8.385, 6.42], [7.185, 1.163, 10.809], [8.465, 2.113, 10.572], [10.125, 0.452, 6.369], [8.85, 5.644, 6.91], [2.876, 1.523, 10.335], [0.329, 9.528, 6.459], [1.954, 8.258, 10.152], [4.987, 1.571, 8.335], [0.388, 1.755, 11.567], [3.882, 7.266, 14.012], [9.874, 1.693, 7.341], [9.451, 10.254, 10.917], [7.292, 0.382, 12.241], [2.157, 7.042, 5.562], [4.875, 4.813, 13.662], [3.366, 8.421, 15.012], [2.134, 3.936, 11.271], [7.997, 8.323, 12.01], [5.635, 9.435, 7.752], [4.702, 1.822, 6.743], [6.578, 3.609, 8.638], [3.113, 8.473, 7.614], [5.208, 6.353, 13.792], [9.047, 9.901, 13.754], [1.97, 3.516, 8.649], [2.71, 3.06, 10.006], [10.328, 1.296, 8.826], [8.047, 4.34, 6.446], [5.397, 2.778, 9.364], [7.188, 3.207, 7.168], [5.518, 9.542, 6.138], [3.582, 2.122, 20.751], [0.081, 0.651, 22.144], [9.054, 7.559, 17.028], [7.077, 2.121, 20.755], [5.326, 4.609, 22.521], [5.332, 7.05, 22.572], [5.394, 0.57, 18.68], [5.333, 9.858, 22.517], [0.315, 1.345, 17.229], [7.203, 8.845, 16.762], [8.873, 8.801, 18.881], [3.76, 9.785, 18.31], [4.042, 3.458, 16.624], [0.288, 4.701, 18.378], [0.078, 4.649, 20.564], [0.076, 7.372, 20.758], [0.086, 9.9, 20.56], [8.834, 0.884, 18.716], [1.834, 9.855, 22.515], [5.781, 7.355, 17.024], [3.579, 4.65, 20.565], [3.458, 4.461, 18.209], [0.079, 2.124, 20.758], [6.874, 4.672, 18.473], [3.403, 2.03, 13.08], [3.579, 7.37, 20.761], [8.827, 4.609, 22.519], [1.64, 2.604, 15.184], [7.084, 7.368, 20.752], [3.312, 1.262, 14.86], [0.193, 8.858, 14.586], [5.415, 8.559, 18.818], [1.833, 1.797, 22.567], [3.582, 0.651, 22.142], [5.34, 1.985, 17.201], [8.825, 7.053, 22.578], [3.698, 9.852, 14.352], [5.317, 1.662, 15.148], [8.773, 3.667, 18.894], [3.585, 9.895, 20.56], [7.08, 5.902, 22.148], [8.828, 3.239, 21.046], [1.845, 3.434, 18.986], [6.049, 6.696, 15.154], [5.07, 5.783, 18.099], [9.434, 1.872, 15.164], [7.078, 0.653, 22.146], [8.829, 8.489, 21.043], [7.206, 0.986, 16.88], [1.827, 4.605, 22.52], [8.833, 9.862, 22.511], [5.311, 3.332, 18.926], [8.797, 2.376, 17.204], [1.829, 8.486, 21.043], [6.996, 3.457, 16.898], [1.143, 0.223, 14.872], [3.544, 0.753, 16.986], [5.327, 1.802, 22.574], [5.328, 3.241, 21.046], [5.332, 8.487, 21.044], [1.823, 7.047, 22.573], [7.08, 9.898, 20.563], [0.075, 5.901, 22.149], [7.199, 10.103, 18.44], [1.966, 5.389, 17.332], [1.83, 3.239, 21.044], [3.576, 5.9, 22.151], [10.075, 9.319, 16.613], [8.827, 1.802, 22.573], [7.08, 4.646, 20.564], [10.492, 10.153, 18.405], [7.507, 6.346, 17.608], [9.767, 2.689, 13.307], [1.842, 7.985, 15.224], [5.857, 6.917, 12.383], [9.773, 7.137, 15.198], [1.648, 2.596, 12.799], [4.204, 1.306, 11.635], [0.914, 5.202, 15.255], [10.212, 6.544, 18.174], [5.24, 3.754, 15.079], [1.753, 0.401, 11.307], [1.842, 9.282, 18.767], [7.126, 0.211, 14.836], [3.926, 3.791, 12.549]]}, "structure_after_r2SCAN": {"cell_angstrom": [10.5, 10.5, 28.0], "elements": "Si O O O O Si Si O O O Si O Si O O Si Si O Si Si O O O O O O O Si O O Si O O O O O O O Si O Si Si O O Si O Si O O O O Si O O O O Si O O O Si O O Si O O Si O O Si Si Si O Hf Hf O O O O O O O O Hf O Hf O O O O O Hf O Hf O Hf O O O O O Hf Hf O O Hf Hf O O O O O Hf Hf O O O O Hf Hf O O O O Hf Hf O O O O Hf Hf O O Hf Hf O Hf Hf O O O Hf O Li O O O Li Li Ca O Li Li O Ca Li", "tags": "0000010110110111001010101011001011000011011001010110110111100001101001002212221211111122212121211221211122121112221111221221121112222221122122111111111111111", "positions_angstrom": [[2.89, 8.423, 5.997], [7.888, 6.806, 6.345], [8.286, 2.009, 7.323], [9.665, 8.575, 5.849], [4.387, 8.602, 5.422], [0.899, 4.758, 11.786], [6.776, 9.222, 8.878], [4.228, 3.701, 9.87], [10.452, 3.886, 16.435], [8.072, 8.752, 8.014], [8.679, 9.76, 12.166], [10.119, 7.294, 10.347], [1.938, 3.24, 7.064], [7.019, 0.119, 9.612], [0.589, 4.203, 13.245], [9.283, 5.919, 10.078], [1.843, 8.073, 8.538], [3.144, 2.26, 6.584], [6.979, 7.322, 11.256], [1.388, 6.0, 6.539], [5.878, 2.066, 10.794], [4.971, 0.527, 5.832], [0.781, 8.753, 12.381], [1.742, 9.541, 5.64], [10.148, 4.717, 10.739], [8.966, 5.626, 8.533], [7.834, 6.033, 10.797], [0.97, 1.459, 15.402], [0.643, 9.047, 7.997], [0.4, 2.81, 6.76], [9.937, 1.294, 10.424], [2.182, 4.626, 6.301], [4.288, 8.203, 16.405], [1.449, 6.286, 11.906], [7.006, 9.18, 5.587], [5.868, 2.868, 6.276], [1.496, 6.551, 8.07], [10.315, 5.756, 6.241], [0.955, 7.668, 11.226], [6.354, 8.111, 9.974], [8.16, 8.385, 6.42], [7.229, 1.156, 10.809], [8.493, 2.102, 10.548], [10.125, 0.452, 6.369], [8.85, 5.644, 6.91], [2.824, 1.455, 10.161], [0.329, 9.528, 6.459], [2.046, 8.21, 10.123], [4.987, 1.571, 8.335], [0.384, 1.795, 11.59], [3.963, 6.762, 14.061], [9.874, 1.693, 7.341], [9.502, 10.24, 10.857], [7.358, 0.34, 12.212], [2.157, 7.042, 5.562], [5.338, 4.559, 13.396], [3.592, 8.113, 14.882], [2.154, 3.872, 11.254], [8.019, 8.318, 11.992], [5.635, 9.435, 7.752], [4.702, 1.822, 6.743], [6.578, 3.609, 8.638], [3.113, 8.473, 7.614], [5.408, 6.116, 13.65], [9.168, 9.858, 13.683], [1.97, 3.516, 8.649], [2.708, 3.016, 9.987], [10.328, 1.296, 8.826], [8.047, 4.34, 6.446], [5.412, 2.769, 9.356], [7.188, 3.207, 7.168], [5.518, 9.542, 6.138], [3.97, 2.022, 20.473], [0.469, 0.551, 21.866], [9.362, 7.48, 16.825], [7.465, 2.021, 20.478], [5.714, 4.509, 22.243], [5.72, 6.95, 22.294], [5.758, 0.462, 18.421], [5.721, 9.758, 22.24], [0.799, 1.25, 17.025], [7.483, 8.721, 16.516], [9.229, 8.703, 18.628], [4.116, 9.654, 18.067], [4.482, 3.393, 16.384], [0.685, 4.588, 18.102], [0.466, 4.549, 20.286], [0.464, 7.273, 20.481], [0.474, 9.8, 20.282], [9.193, 0.799, 18.4], [2.222, 9.756, 22.237], [6.098, 7.207, 16.831], [3.966, 4.55, 20.288], [3.847, 4.357, 17.961], [0.467, 2.024, 20.48], [7.269, 4.524, 18.196], [3.6, 1.628, 12.728], [3.967, 7.27, 20.484], [9.215, 4.509, 22.242], [2.171, 2.429, 14.937], [7.472, 7.269, 20.475], [3.667, 0.945, 14.549], [0.384, 8.857, 14.415], [5.778, 8.452, 18.568], [2.221, 1.697, 22.29], [3.97, 0.551, 21.865], [5.687, 1.856, 16.925], [9.213, 6.953, 22.301], [4.108, 9.477, 14.168], [5.598, 1.513, 14.841], [9.161, 3.553, 18.601], [3.973, 9.795, 20.283], [7.468, 5.803, 21.87], [9.216, 3.139, 20.768], [2.237, 3.319, 18.709], [6.295, 6.573, 14.941], [5.465, 5.657, 17.928], [9.936, 1.794, 14.958], [7.466, 0.553, 21.869], [9.217, 8.389, 20.766], [7.537, 0.852, 16.555], [2.215, 4.505, 22.242], [9.221, 9.762, 22.234], [5.725, 3.186, 18.655], [9.165, 2.272, 16.869], [2.217, 8.386, 20.766], [7.38, 3.341, 16.586], [1.536, 0.09, 14.671], [3.932, 0.581, 16.698], [5.715, 1.702, 22.296], [5.716, 3.141, 20.768], [5.72, 8.387, 20.767], [2.211, 6.948, 22.296], [7.468, 9.799, 20.285], [0.462, 5.801, 21.872], [7.562, 10.024, 18.167], [2.384, 5.328, 17.112], [2.218, 3.139, 20.766], [3.964, 5.801, 21.873], [10.36, 9.274, 16.407], [9.215, 1.702, 22.295], [7.468, 4.547, 20.287], [10.873, 10.088, 18.162], [7.857, 6.221, 17.345], [10.013, 2.644, 13.204], [2.019, 7.869, 15.028], [5.838, 6.925, 12.288], [9.971, 7.122, 14.952], [2.069, 2.835, 13.027], [4.233, 0.897, 11.182], [1.212, 5.483, 15.08], [10.617, 6.435, 17.812], [5.697, 3.584, 14.871], [1.883, 0.673, 11.622], [2.205, 9.168, 18.509], [7.07, -0.256, 14.668], [4.761, 3.241, 12.275]]}, "run_times": ["melt and quench of 2 cells with the learned potential PET-MAD, 64 runs (157 atoms): 1,968 to 5,883 s each on 4 vCPUs (AMD EPYC, Intel Xeon).", "r²SCAN relaxation, 127 runs (157 atoms): 94 to 970 s each on 16 vCPUs (AMD EPYC, Intel Xeon).", "HSE06 single point, 4 runs (157 atoms): 369 to 795 s each on 16 vCPUs (AMD EPYC, Intel Xeon)."]}